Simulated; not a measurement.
{"formula": "Co3As", "space_group": "Cmcm", "property": "band gap", "method": {"name": "HSE06, without phonons or spin–orbit coupling", "program": "dft", "known_error": "In our tests HSE06 closed several narrow gaps, of up to 0.3 eV, and an optical one of 0.75 eV. A zero can also be false where the real crystal has a lower symmetry."}, "notes": ["The run keeps the crystal's symmetry, so it could miss a gap that needs orbitals or charges to order.", "The remaining notes are on the crystal's structure and ground state.", "r²SCAN puts the magnetic metals Cr, Fe and Co too low in energy beside many of their compounds, so one that has been made can seem unstable, most of all where that element is among its competing phases.", "r²SCAN can give a metal moments that are too large, or that the real one lacks, and can choose the wrong order."], "values": {"band_gap_eV": 0.0}, "structure": {"cell": {"a": 3.562, "b": 15.237, "c": 3.547}, "sites": [["Co", "4c", 0, 0.0544, 0.25], ["Co", "4c", 0, 0.4467, 0.25], ["Co", "4c", 0, 0.6852, 0.25], ["As", "4c", 0, 0.8378, 0.25]], "relaxed_in": "r²SCAN", "starting_structure": "a guess, made by putting other elements into another crystal's structure, and relaxing or resizing it with learned potentials"}, "ground_state": {"method": "r²SCAN", "program": "dft", "energy_above_hull_meV_per_atom": 137, "band_gap_eV": 0.0, "magnetic_order": "ferromagnetic"}, "notes_on_the_results": {"notes": ["Neither spin has a gap at the Fermi level in HSE06."]}, "run_times": {"this_property": ["HSE06 single point with band energies (8 atoms, 160 k-points, bands at 9 k-points, spin-polarised): 51 s on 16 vCPUs (AMD EPYC).", "HSE06 single point (8 atoms, 160 k-points, spin-polarised): 23 s on 16 vCPUs (AMD EPYC).", "Together these used 20 vCPU-minutes."]}}